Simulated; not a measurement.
{"formula": "Fe3(C7H9P2O7N)2(C2O4)·2H2O", "space_group": "P-1", "property": "a calculation that gave no result", "of": {"calculation": "magnetocrystalline anisotropy", "settings": {"functional": "r2SCAN", "self-consistent": false}}, "method": {"name": "magnetocrystalline anisotropy, for the crystal as relaxed in r²SCAN+rVV10", "program": "dft"}, "notes": ["The remaining notes are on the crystal's structure and ground state.", "Without a U, r²SCAN+rVV10 can turn an insulating salt or complex with moments into a metal.", "r²SCAN+rVV10 can give a metal moments that are too large, or that the real one lacks, and can choose the wrong order."], "caution": "The crystal's structure or ground state is in some doubt; see the notes after the results.", "structure": {"cell": {"a": 8.831, "b": 8.831, "c": 9.977, "alpha": 102.29, "beta": 109.21, "gamma": 108.56}, "sites": [["N", "2i", 0.4518, 0.6782, 0.9998], ["H", "2i", 0.0101, 0.6579, 0.0719], ["H", "2i", 0.0444, 0.5265, 0.6305], ["H", "2i", 0.1006, 0.8555, 0.5138], ["H", "2i", 0.0878, 0.7879, 0.8632], ["H", "2i", 0.1161, 0.3011, 0.2271], ["H", "2i", 0.1257, 0.5942, 0.2148], ["H", "2i", 0.3035, 0.5114, 0.0728], ["H", "2i", 0.3332, 0.7496, 0.6743], ["H", "2i", 0.4031, 0.1574, 0.0775], ["H", "2i", 0.439, 0.2787, 0.8981], ["H", "2i", 0.485, 0.8762, 0.3905], ["Fe", "1a", 0, 0, 0], ["Fe", "2i", 0.2616, 0.2513, 0.5362], ["C", "2i", 0.0212, 0.6381, 0.1784], ["C", "2i", 0.0845, 0.8111, 0.3029], ["C", "2i", 0.1493, 0.4962, 0.8449], ["C", "2i", 0.162, 0.5681, 0.7343], ["C", "2i", 0.2994, 0.556, 0.979], ["C", "2i", 0.3217, 0.6934, 0.7592], ["C", "2i", 0.4272, 0.4874, 0.4253], ["C", "2i", 0.4676, 0.7475, 0.8948], ["P", "2i", 0.0834, 0.101, 0.7349], ["P", "2i", 0.2833, 0.9654, 0.3014], ["O", "2i", 0.0036, 0.0809, 0.3802], ["O", "2i", 0.0197, 0.2406, 0.1231], ["O", "2i", 0.1319, 0.7869, 0.4451], ["O", "2i", 0.1451, 0.112, 0.8989], ["O", "2i", 0.2298, 0.0152, 0.1645], ["O", "2i", 0.2421, 0.216, 0.716], ["O", "2i", 0.2699, 0.3974, 0.4029], ["O", "2i", 0.3795, 0.1131, 0.4541], ["O", "2i", 0.4047, 0.8713, 0.2896], ["O", "2i", 0.4711, 0.5547, 0.3385]], "relaxed_in": "r²SCAN+rVV10", "starting_structure": "a measured one from the Crystallography Open Database"}, "ground_state": {"method": "r²SCAN+rVV10", "program": "dft", "energy_above_hull_meV_per_atom": 190, "magnetic_order": "ferrimagnetic", "kind_of_order_is_decided_in_this_method": false}, "notes_on_the_results": {"notes": ["The anisotropy is not settled, since the spins' response to spin–orbit coupling comes out unstable. An unstable response may be the method's fault, or the calculated collinear order may be no minimum.", "The remaining notes are on the crystal's structure and ground state.", "The magnetic order is undecided, since the lowest states are too close to rank with confidence.", "The ground state's Fermi level lies less than 0.1 eV above a gap of about 0.4 eV, with 1 electron between them for every 67 atoms."]}, "run_times": {"this_calculation": ["r²SCAN single point with force-theorem magnetic anisotropy, stopped by an error, 2 runs (67 atoms, 72 k-points, spin-polarised): 8.4 to 11 min each on 16 vCPUs (AMD EPYC).", "r²SCAN single point with force-theorem magnetic anisotropy, stopped by an error (67 atoms, 72 k-points, spin-polarised): 9.1 min on 32 vCPUs (AMD EPYC).", "Together these used 9.9 vCPU-hours."]}}